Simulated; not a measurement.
{"formula": "PaOI2", "space_group": "R3m", "property": "a calculation that gave no result", "of": {"calculation": "a fit to the energies of spin orders", "settings": {"transition": "Curie"}}, "method": {"name": "a fit to the energies of spin orders, for the crystal as relaxed in r²SCAN+rVV10", "program": "The DFT code for the ground state"}, "notes": ["The remaining notes are on the crystal's structure and ground state.", "Few compounds of Pa have been made, so a missing competing phase is likelier than usual.", "A partly filled 5f shell has several states in r²SCAN, and a calculation can end in one that is up to 0.1 eV per atom above the lowest, with another gap and another ranking of the magnetic orders.", "r²SCAN puts the filled 5f levels of protactinium too high and the empty ones too low, so the real gap may be much wider than r²SCAN's, as it was by 1.5 to 2 eV in our tests of three dioxides.", "r²SCAN+rVV10 can choose the wrong magnetic order, or give one to a crystal that really has none."], "caution": "The crystal's structure or ground state is in some doubt; see the notes after the results.", "structure": {"cell": {"a": 3.899, "c": 24.705}, "sites": [["Pa", "3a", 0, 0, 0], ["O", "3a", 0, 0, 0.3333], ["I", "3a", 0, 0, 0.5705], ["I", "3a", 0, 0, 0.7628]], "relaxed_in": "r²SCAN+rVV10", "starting_structure": "a calculated one from the Alexandria database"}, "ground_state": {"method": "r²SCAN+rVV10", "program": "dft", "energy_above_hull_meV_per_atom": 0, "magnetic_order": "ferromagnetic", "kind_of_order_is_decided_in_this_method": false}, "notes_on_the_results": {"notes": ["The calculation in r²SCAN+rVV10 gave no ordering temperature. The couplings were to be fitted to the energies of collinear orders. 14 runs were made, in cells of up to 16 atoms, of which 6 are left out, for moments that changed their sizes or directions. The k-meshes have 48 to 121 points. That leaves too few to fix the couplings, so there are no values. Spins that turn over or change size with their order don't follow a Heisenberg model.", "The remaining notes are on the crystal's structure and ground state.", "The ground state's moments on protactinium are the spins alone, without the orbital moments that spin–orbit coupling brings. The real moments on protactinium, and their order, may be quite different, or they may vanish.", "The magnetic order is undecided, since the lowest states are too close to rank with confidence."]}, "run_times": {"this_calculation": ["r²SCAN+rVV10 single point, 5 runs (8 atoms, spin-polarised): from 19 s (121 k-points) to 54 s (90 k-points) on 4 vCPUs (Intel Xeon), summing to 2.8 min.", "r²SCAN+rVV10 single point, 13 runs (spin-polarised): from 10 s to 26 s (both of those: 16 atoms, 48 k-points) on 16 vCPUs, summing to 3.7 min.", "Together these used 71 vCPU-minutes."]}}